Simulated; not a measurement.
{"formula": "Cr4Mn3", "space_group": "I4/mmm", "property": "Bader charges", "method": {"name": "r²SCAN, with Bader's analysis of the density", "program": "our DFT code", "known_error": "In our tests on over 100 crystals, our DFT code's and VASP's mean charges of an element differed by 0.01 e in the median, and by about 0.3 e at most, in perchlorates, where our DFT code's match a calculation with all the electrons."}, "notes": ["Sites are numbered by element in the order of the structure's list, and are given only where an element's atoms differ by 0.05 e or more.", "A Bader charge is not an oxidation state: in a salt it's usually smaller, and in an alloy it also counts how the atoms share the space.", "Our own script averages the atoms' charges, and gives any maximum of the density on a bond between two like atoms of a non-metal or metalloid to those atoms.", "Electrons between the atoms, as in an electride, count as an atom's unless the density has a maximum there.", "The remaining notes are on the crystal's structure and ground state.", "r²SCAN puts the magnetic metals Cr, Fe and Co too low in energy beside many of their compounds, so one that has been made can seem unstable, most of all where that element is among its competing phases.", "r²SCAN can give a metal moments that are too large, or that the real one lacks, and can choose the wrong order.", "r²SCAN's large moments on Cr or Mn made several metals' volumes over 5% too large in our tests."], "values": {"mean_charges_e": {"Cr": 0.05, "Mn": -0.06}, "charges_of_unlike_sites_e": {"Mn1": -0.15, "Mn2": -0.02}, "mean_basin_volumes_Å3": {"Cr": 13.7, "Mn": 14.4}}, "structure": {"cell": {"a": 2.978, "c": 22.146}, "sites": [["Cr", "4e", 0, 0, 0.1391], ["Cr", "4e", 0, 0, 0.43], ["Mn", "2a", 0, 0, 0], ["Mn", "4e", 0, 0, 0.2888]], "relaxed_in": "r²SCAN", "starting_structure": "a calculated one from the Alexandria database"}, "ground_state": {"method": "r²SCAN", "program": "our DFT code", "energy_above_hull_meV_per_atom": 25, "magnetic_order": "antiferromagnetic"}, "run_times": {"this_property": ["Our DFT code, r²SCAN single point with Bader charges (14 atoms, 576 k-points, spin-polarised): 38 s on 16 vCPUs (AMD EPYC)."]}}